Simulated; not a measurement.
{"formula": "La3Ni4Ga4", "space_group": "I-43m", "property": "Bader charges", "method": {"name": "r²SCAN, with Bader's analysis of the density", "program": "our DFT code", "known_error": "In our tests on over 100 crystals, our DFT code's and VASP's mean charges of an element differed by 0.01 e in the median, and by about 0.3 e at most, in perchlorates, where our DFT code's match a calculation with all the electrons."}, "notes": ["A Bader charge is not an oxidation state: in a salt it's usually smaller, and in an alloy it also counts how the atoms share the space.", "Our own script averages the atoms' charges, and gives any maximum of the density on a bond between two like atoms of a non-metal or metalloid to those atoms.", "Electrons between the atoms, as in an electride, count as an atom's unless the density has a maximum there."], "caution": "The crystal's structure or ground state is in some doubt; see the notes after the results.", "values": {"mean_charges_e": {"La": 1.31, "Ni": -0.54, "Ga": -0.44}, "mean_basin_volumes_Å3": {"La": 22.9, "Ni": 15.1, "Ga": 19.8}}, "structure": {"cell": {"a": 7.469}, "sites": [["La", "6b", 0, 0.5, 0.5], ["Ni", "8c", 0.1204, 0.1204, 0.1204], ["Ga", "8c", 0.3031, 0.3031, 0.3031]], "relaxed_in": "r²SCAN", "starting_structure": "a calculated one from the Alexandria database"}, "ground_state": {"method": "r²SCAN", "program": "our DFT code", "energy_above_hull_meV_per_atom": 23, "magnetic_order": "ferromagnetic"}, "notes_on_the_results": {"notes": ["The remaining notes are on the crystal's structure and ground state.", "DFT often gives a metal weak moments that the real one lacks, so this one's may not be real."]}, "run_times": {"this_property": ["Our DFT code, r²SCAN single point with Bader charges (11 atoms, 8×8×8 k-mesh, spin-polarised): 89 s on 4 vCPUs (AMD EPYC)."]}}